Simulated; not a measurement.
{"formula": "BeGaAlSe4", "space_group": "I-4", "property": "refractive index and optical absorption", "method": {"name": "r²SCAN by independent particles, moved to HSE06's gap, without excitons, local fields, phonons or spin–orbit coupling", "program": "dft", "known_error": "In our tests on 54 crystals with direct gaps over 1.2 eV, it missed the refractive index measured below the gap by 3% on average, while Abbe numbers were about a quarter too high, and absorption near the edge was often only half the measured."}, "notes": ["The onsets share the error of HSE06's gap. In our tests on 150 semiconductors to which it gave 1 to 4 eV, HSE06 missed the measured gap by 0.3 eV on average, and was up to about 1 eV too narrow in ionic ones.", "The remaining notes are on the crystal's structure and ground state.", "The gap in r²SCAN is typically 20 to 30% too narrow, by our tests."], "caution": "Some of these results are doubtful; see the notes after them.", "values": {"refractive_index_at_long_wavelengths": 2.46, "electronic_permittivity": 6.04, "refractive_index_at_589_nm": 2.6, "refractive_index_at_589_nm_by_polarisation": {"across c": 2.58, "along c": 2.63}, "birefringence_at_long_wavelengths": 0.036, "birefringence_at_589_nm": 0.043, "abbe_number": 13, "onset_of_direct_absorption_at_1_per_μm_eV": 2.88, "onset_above_band_gap_eV": 0.08, "onset_of_direct_absorption_at_10_per_μm_eV": 3.63, "direct_absorption_at_589_nm_per_μm": 0, "efficiency_of_an_ideal_solar_cell_0.5_μm_thick_by_direct_absorption_percent": 5.9}, "structure": {"cell": {"a": 5.426, "c": 10.7}, "sites": [["Be", "2a", 0, 0, 0], ["Ga", "2c", 0, 0.5, 0.25], ["Al", "2d", 0, 0.5, 0.75], ["Se", "8g", 0.2461, 0.2489, 0.8868]], "relaxed_in": "r²SCAN", "starting_structure": "a calculated one from the Alexandria database"}, "ground_state": {"method": "r²SCAN", "program": "dft", "energy_above_hull_meV_per_atom": 0, "magnetic_order": "none"}, "notes_on_the_results": {"notes": ["Every transition is moved up by 0.46 eV, which makes the least direct gap 2.80 eV, as in HSE06. That is also its band gap.", "The transition across r²SCAN's least direct gap, at Γ, is allowed: its Kane energy 2|p|²/m is 4.23 eV, as a mean over polarisations (6.3 across c and 0.00 along c). That is summed over the 2 transitions within about 0.03 eV of the lowest.", "Some polarisation reaches 1 per μm at 2.84 eV, and at 3.00 eV all of them do, a spread of 0.16 eV. By axis, it is first reached at 2.84 eV across c and 3.00 eV along c.", "Up to 10 eV, the mean ε₂, smoothed by 0.1 eV, has peaks of 3.0 at 3.9 eV and 13 at 6.6 eV.", "Sunlight (AM1.5G) offers 3.1 mA/cm² above the band gap of 2.80 eV, of which a film 500 nm thick on a mirror, with no reflection at its front, absorbs 2.6. With only the radiative loss of a perfect absorber with that gap, a film's efficiency would be 5.9%.", "Spin–orbit coupling, which is left out, narrows the least direct gap by 0.14 eV, and may move the onsets by as much. The Abbe number would be lower, with the edge so near to blue light."]}, "run_times": {"this_property": ["HSE06 single point with band energies (7 atoms, 75 k-points, bands at 5 k-points): 22 s on 16 vCPUs (Intel Xeon).", "r²SCAN single point with independent-particle optics (7 atoms, 5×5×5 k-mesh, 71 bands, k·p interpolation between the k-points): 46 s on 4 vCPUs (Intel Xeon).", "r²SCAN single point with independent-particle optics (7 atoms, 5×5×5 k-mesh, 1 k-point for the optics, 13 empty bands): 20 s on 4 vCPUs (Intel Xeon).", "Together these used 10 vCPU-minutes."]}}